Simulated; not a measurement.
{"defect": "interstitial H", "place": "1.3 Å into the Si₀.₂₅Ge₀.₇₅ from interface 1, relaxed Si₀.₂₅Ge₀.₇₅(001) under SiO₂", "stack": "SiO₂ on relaxed Si₀.₂₅Ge₀.₇₅(001)", "series": ["interstitial H in a stack of SiO₂ on relaxed Si₀.₂₅Ge₀.₇₅(001), by its depth at interface 1, relaxed Si₀.₂₅Ge₀.₇₅(001) under SiO₂"], "model": "The clean cell has 212 atoms and is 11.2 × 11.2 Å in the plane. It repeats 18 Å of Si₀.₂₅Ge₀.₇₅ and 12 Å of amorphous SiO₂, with no vacuum. In the plane the Si₀.₂₅Ge₀.₇₅ has r²SCAN's lattice constant (a = 5.611 Å). The alloy is ordered, but its atoms that bond to the film's anions are all Si, and those that bear H are Ge. Its band edges are those of a 16-atom cell of another order, which in r²SCAN lay within 0.06 eV (about 10% of the gap) of the mean of six random 64-atom ones. The film is one small, fully bonded network of about 2.2 g/cm³, which stands in for the glass. The channel's atoms with one, two and three bonds to O number 5, 2 and 1 at interface 1, and 4, 3 and 2 at interface 2. The cell has the bonds of a model of SiO₂ on relaxed Si₀.₅Ge₀.₅(001). That is one of 48 networks that were annealed by switching bonds under a model of springs, with four H atoms on chosen sorts of site. The learned potential PET-MAD relaxed the lowest, and r²SCAN chose among eight for a low energy, a clean gap, a small field in the channel and a usual density. The cell was aged until 47 anneals and pushes with PET-MAD proposed nothing that r²SCAN put 0.01 eV lower. r²SCAN then relaxed its atoms and its period. A real interface has many local structures, and this is only one. The alloy's order has two planes of pure Ge and two of half Ge in turn, which a trend with depth will follow.", "method": "Plane-wave PAW DFT in our DFT code, with waves that fade out about a cutoff of 510 eV and end at 561, the one k-point (¼, ¼, ¼) and 0.01 eV of Gaussian smearing. The meta-GGA r²SCAN and the screened hybrid HSE06 each relaxed all the atoms, at a fixed lattice. The learned potential PET-MAD, which knows no charge, relaxed 74 starts near this site and proposed 27 forms. Rough neutral single points, and then the relaxed states' orbitals, suggested which charges could be stable with the Fermi level between about -1.6 and 2.5 eV on HSE06's scale below. No charge past ±4 was tried, nor past ±2 in a cell that differs from the clean one only by an O atom or an added H. r²SCAN relaxed the likeliest forms, and some that were built by rule, with the charge +1, 0 or −1. In each charge that it held, it also relaxed any new form among the lowest two that another learned potential found from those forms and 32 or more distortions. That search had two rounds, whose starts and forms are counted together, repeats included. The second had more and other distortions, and handed up to twice as many forms to r²SCAN. HSE06 relaxed the lowest of them and further starts, with the charge +1, 0 or −1. Each charge's lowest state was then solved again, in every functional, with a free spin and a search for lower electronic states. A charge counts only if it stays at the defect. Its periodic images are removed by this study's own solution of Komsa and Pasquarello's model, with a Gaussian charge and a fitted dipole between layers of calculated permittivity, lined up at the far atoms. As a check, HSE06 relaxed each state again in a cell of twice the area, without that search. A layer's band edges are calculated apart, in the same functional on a k-mesh, and lined up by the potential at its inner atoms. They are the bulk material's, and lack a thin layer's confinement, though a monolayer's are those of the lone sheet. A crystal's have r²SCAN's shift from spin–orbit coupling, which nothing else has, and a glass's lie in the tails of its bands. No energy has vibrations or temperature.", "known_errors": "Against 10 measured levels of dangling bonds at Si and SiC under SiO₂, HSE06 was 0.58 eV off on average (28% of the gap). That failed our check, as it did no better between like cases than predicting no change. On Si its +1/0 levels were on average 0.31 eV too low (28%), and its 0/−1 levels 0.13 eV too high (12%). On SiC those of a C adatom over a second-layer C, which may not be the measured centre, were 2.01 eV too high (62%). Against 46 measured levels of main-group defects in bulk crystals, placed in the middle of such stacks' channels, HSE06 gave a value for 43, and was 0.13 eV off on average (7% of the gap). That missed our marks, but beat predicting no change between like cases. Against 24 measured levels of transition metals placed likewise, HSE06 was 0.18 eV off on average (13% of the gap). That passed our check. Against 9 measured levels in insulators, which are less surely assigned, HSE06 gave a value for 7, and was 0.54 eV off on average (8% of the insulator's calculated gap), mostly too low. That missed our marks, but beat predicting no change between like cases. Against 36 measured valence offsets at insulators, HSE06 was 0.73 eV off on average (36% of their size), mostly too low. That missed our marks, but beat predicting no change between like cases. HSE06's isotropic hyperfine couplings were a median of 22% from 9 measured ones. That missed our marks, but beat predicting no change between like cases. This stack's HSE06 barrier for electrons from Si₀.₂₅Ge₀.₇₅ into amorphous SiO₂, as a mean over its interfaces, is 0.81 eV (26%) under one laboratory's measurement. A 4×4 k-mesh moved r²SCAN's formation energies of seven defects by up to 0.03 eV (about 1%) in a stack on Si that is 12 Å wide, and a Si vacancy's by 0.18 eV (about 5%) in one of 11 Å. The search for forms had one round unless the method says two, and it can miss a lower one, above all in a glass. After one round, a harder search put some charge over 0.1 eV lower in r²SCAN in 18 of 70 random defects, by 0.55 eV on average (19% of those formation energies) and up to 1.3. After two, a third round did so in 8 of 50 others, by 0.47 eV on average (23% of those formation energies) and up to 1.0. A state with fewer than two unpaired electrons had our DFT code's light search for lower electronic states, and its standard one lowered none of 180 such states. In 139 defects, VASP's r²SCAN levels on the same structures differed by 0.02 eV on average (0.8% of the first layer's HSE06 gap).", "conventions": "Edges, levels and orbitals count from each functional's own valence edge of Si₀.₂₅Ge₀.₇₅, where that layer comes nearest to the defect. A formation energy has the Fermi level there, and exchanges atoms with H₂ molecules. Atoms keep their numbers in the clean stack. The near atoms' places count from the defect's centre, with z across the layers. Each is at its periodic image nearest that, so a bond may cross the cell's edge. An IAO charge is an atom's charge in our DFT code's intrinsic atomic orbitals. A distortion includes any shift of whole layers against each other, which so small a cell can exaggerate.", "band_edges_eV": {"HSE06": {"Si₀.₂₅Ge₀.₇₅": {"valence": 0.0, "conduction": 0.83}, "amorphous SiO₂": {"valence": -4.36, "conduction": 3.12}}, "HISS": {"Si₀.₂₅Ge₀.₇₅": {"valence": 0.0, "conduction": 1.11}, "amorphous SiO₂": {"valence": -4.92, "conduction": 3.62}}, "TASK": {"Si₀.₂₅Ge₀.₇₅": {"valence": 0.0, "conduction": 0.82}, "amorphous SiO₂": {"valence": -4.1, "conduction": 4.4}}, "r²SCAN": {"Si₀.₂₅Ge₀.₇₅": {"valence": 0.0, "conduction": 0.48}, "amorphous SiO₂": {"valence": -3.72, "conduction": 2.64}}, "G₀W₀ from HSE06, in the bulk crystal, on HSE06's scale, with no like correction to the defect's levels": {"known_error": "G₀W₀'s edges aren't shown to be better than the hybrids'. It has no vertex terms or vibrations, its gap of Si is 1.41 eV, or 26% over the 1.12 measured at room temperature, and a start from r²SCAN made seven crystals' gaps 6 to 15% narrower.", "Si₀.₂₅Ge₀.₇₅": {"valence": -0.53, "conduction": 0.48}}}, "lowest held charges as the Fermi level rises through the gap of Si₀.₂₅Ge₀.₇₅": {"HSE06": ["+1", "−1"], "HISS": ["+1", "−1"], "TASK": ["+1", "−1"], "r²SCAN": ["−1"]}, "charge_transition_levels": [{"charges": "+1/0", "eV": {"HSE06": 0.3, "HISS": 0.44, "TASK": 0.16, "r²SCAN": 0.09}, "against Si₀.₂₅Ge₀.₇₅": {"in the gap": ["HSE06", "HISS", "TASK", "r²SCAN"]}, "in_HSE06": {"both_charges_can_be_the_lowest": false, "mass_weighted_distortion_angstrom_root_u": 6.0, "that without the shift of the whole Si₀.₂₅Ge₀.₇₅ against the rest": 5.4, "note": "The two charges differ in their bonds, so the distortion and any relaxation energy include that rebonding, which may have a barrier.", "from the edges of Si₀.₂₅Ge₀.₇₅, eV": {"over_valence": 0.3, "under_conduction": 0.53}, "from the edges of amorphous SiO₂, eV": {"over_valence": 4.66, "under_conduction": 2.81}, "at the fixed atoms of charge +1": {"vertical_level_eV": 0.86, "relaxation_energy_eV": 0.56}, "at the fixed atoms of charge 0": {"vertical_level_eV": -0.37, "relaxation_energy_eV": 0.68}, "eV in a cell of twice the area": 0.3}}, {"charges": "+1/−1", "eV": {"HSE06": 0.19, "HISS": 0.38, "TASK": 0.04, "r²SCAN": -0.01}, "against Si₀.₂₅Ge₀.₇₅": {"in the gap": ["HSE06", "HISS", "TASK"], "under the valence edge": ["r²SCAN"]}, "in_HSE06": {"both_charges_can_be_the_lowest": true, "mass_weighted_distortion_angstrom_root_u": 8.6, "note": "The two charges differ in their bonds, so the distortion and any relaxation energy include that rebonding, which may have a barrier.", "from the edges of Si₀.₂₅Ge₀.₇₅, eV": {"over_valence": 0.19, "under_conduction": 0.64}, "from the edges of amorphous SiO₂, eV": {"over_valence": 4.54, "under_conduction": 2.93}, "eV in a cell of twice the area": 0.23}}, {"charges": "0/−1", "eV": {"HSE06": 0.07, "HISS": 0.32, "TASK": -0.07, "r²SCAN": -0.12}, "against Si₀.₂₅Ge₀.₇₅": {"in the gap": ["HSE06", "HISS"], "under the valence edge": ["TASK", "r²SCAN"]}, "in_HSE06": {"both_charges_can_be_the_lowest": false, "mass_weighted_distortion_angstrom_root_u": 3.4, "note": "The two charges differ in their bonds, so the distortion and any relaxation energy include that rebonding, which may have a barrier.", "from the edges of Si₀.₂₅Ge₀.₇₅, eV": {"over_valence": 0.07, "under_conduction": 0.76}, "from the edges of amorphous SiO₂, eV": {"over_valence": 4.43, "under_conduction": 3.04}, "at the fixed atoms of charge 0": {"vertical_level_eV": 0.56, "relaxation_energy_eV": 0.48}, "at the fixed atoms of charge −1": {"vertical_level_eV": -0.26, "relaxation_energy_eV": 0.33}, "eV in a cell of twice the area": 0.16}}], "U = E(q+1) + E(q−1) − 2E(q), in eV, by q": {"0": {"HSE06": -0.23, "HISS": -0.12, "TASK": -0.23, "r²SCAN": -0.21}}, "charge_states": [{"charge": "+1", "formation_energy_eV": {"HSE06": 0.97, "HISS": 0.8, "r²SCAN": 1.12}, "in_HSE06": {"net_spin_moment_mu_B": 0, "atoms": [{"atom": "H213", "bonds_angstrom": {"Si101": 1.593, "Ge93": 1.745}, "bond_angles_degrees": [150.0], "iao_charge": -0.13}, {"atom": "Ge93", "bonds_angstrom": {"H213": 1.745, "Ge87": 2.414, "Ge100": 2.416, "Ge82": 2.434}, "bond_angles_degrees": [93.3, 98.3, 104.7, 113.5, 119.0, 127.5], "iao_charge": 0.17, "iao_charge_in_the_clean_stack": -0.08}, {"atom": "Si101", "bonds_angstrom": {"H213": 1.593, "O212": 1.627, "Si94": 2.312, "Si128": 2.354}, "bond_angles_degrees": [96.8, 104.8, 106.7, 111.7, 117.5, 118.2], "iao_charge": 0.7, "iao_charge_in_the_clean_stack": 0.53}], "new_bonds_angstrom": {"Ge93–H213": 1.74, "Si101–H213": 1.59}, "broken_bonds_angstrom": {"Ge93–Si101": 3.22}, "largest_move_of_a_host_atom_angstrom": {"within 5 Å": 0.49, "beyond": 0.1}, "localised_orbitals": [{"eV": 0.83, "spin": "both", "filling": 0.0, "share_on_the_near_atoms": 0.54, "largest_shares": {"Ge93": 0.18, "H213": 0.1, "Si101": 0.08, "Ge74": 0.04}}], "included_correction_for_periodic_images_eV": 0.03, "near_atoms_angstrom": {"H213": [-0.79, 0.48, -0.28], "Si101": [-0.03, 1.7, 0.4], "O212": [1.13, 1.02, 1.32], "Ge93": [-1.95, -0.13, -1.43], "Si141": [1.65, -0.14, 2.33], "Ge87": [-0.29, -1.42, -2.62], "O151": [0.31, -0.84, 2.9], "O201": [-0.89, -2.71, 1.36], "O154": [2.48, -1.27, 1.52], "Si96": [1.08, -2.75, -1.17], "Si104": [2.88, -1.74, 0.0], "Si94": [1.06, 3.0, -1.17], "Si128": [-1.9, 2.64, 1.47], "Si123": [-0.72, -2.09, 2.85], "Ge86": [2.43, 1.53, -2.5], "H107": [-3.35, -1.29, 1.35], "Ge100": [-3.77, -0.96, -0.08], "Ge82": [-3.16, 1.62, -2.61]}}, "change of HSE06's formation energy in a cell of twice the area, eV": -0.02, "higher_forms_without_the_electronic_search": {"r²SCAN": [{"eV_higher": 0.39, "net_spin_moment_mu_B": 0, "new_bonds_angstrom": {"O212–H213": 0.98}}, {"eV_higher": 0.5, "net_spin_moment_mu_B": 0, "new_bonds_angstrom": {"O212–H213": 0.98}}, {"eV_higher": 0.58, "net_spin_moment_mu_B": 0, "new_bonds_angstrom": {"O179–H213": 0.98}}, {"eV_higher": 0.65, "net_spin_moment_mu_B": 0, "new_bonds_angstrom": {"O178–H213": 0.99}}]}}, {"charge": "0", "formation_energy_eV": {"HSE06": 1.27, "HISS": 1.24, "r²SCAN": 1.21}, "in_HSE06": {"net_spin_moment_mu_B": 1, "atoms": [{"atom": "H213", "bonds_angstrom": {"Si101": 1.499}, "iao_charge": -0.12}, {"atom": "Ge93", "bonds_angstrom": {"Ge82": 2.414, "Ge100": 2.417, "Ge87": 2.433}, "bond_angles_degrees": [97.5, 115.8, 118.2], "iao_charge": -0.02, "iao_charge_in_the_clean_stack": -0.08}, {"atom": "Si101", "bonds_angstrom": {"H213": 1.499, "O212": 1.668, "Si94": 2.348, "Si128": 2.368}, "bond_angles_degrees": [98.6, 103.0, 107.5, 110.1, 115.5, 120.4], "iao_charge": 0.57, "iao_charge_in_the_clean_stack": 0.53}], "new_bonds_angstrom": {"Si101–H213": 1.5}, "broken_bonds_angstrom": {"Ge93–Si101": 2.97}, "largest_move_of_a_host_atom_angstrom": {"within 5 Å": 0.65, "beyond": 0.21}, "hirshfeld_spins": {"Ge93": 0.38, "Si101": 0.1, "Ge82": 0.07}, "hyperfine_couplings_MHz": [{"atom": "Ge93", "isotope": "Ge-73", "isotropic": -93.2, "principal_values": [-137.2, -71.7, -70.7]}, {"atom": "H213", "isotope": "H-1", "isotropic": 86.4, "principal_values": [80.5, 85.0, 93.7]}, {"atom": "Si101", "isotope": "Si-29", "isotropic": -56.1, "principal_values": [-61.6, -55.2, -51.6]}, {"atom": "Si128", "isotope": "Si-29", "isotropic": -22.4, "principal_values": [-25.4, -21.6, -20.2]}], "localised_orbitals": [{"eV": 0.58, "spin": "down", "filling": 0.0, "share_on_the_near_atoms": 0.57, "largest_shares": {"Ge93": 0.28, "H213": 0.07, "Ge82": 0.07, "Si101": 0.07}}], "included_correction_for_periodic_images_eV": 0.0, "near_atoms_angstrom": {"H213": [0.0, 0.0, 0.0], "Si101": [0.05, 1.43, 0.43], "Ge93": [-1.95, 0.14, -1.34], "O212": [1.26, 1.3, 1.58], "Ge87": [-0.41, -1.3, -2.55], "Si141": [1.72, -0.02, 2.38], "O151": [0.37, -0.77, 2.9], "Si96": [1.03, -2.67, -1.18], "O154": [2.49, -1.14, 1.49], "O201": [-0.85, -2.68, 1.39], "Si94": [0.98, 2.92, -1.13], "Si104": [2.85, -1.68, -0.02], "Si128": [-1.86, 2.48, 1.37], "Si123": [-0.65, -2.02, 2.86], "Ge86": [2.38, 1.57, -2.52], "Ge100": [-3.76, -0.89, -0.12], "H107": [-3.42, -1.24, 1.32], "Ge82": [-3.28, 1.63, -2.69]}}, "change of HSE06's formation energy in a cell of twice the area, eV": -0.02, "higher_forms_without_the_electronic_search": {"r²SCAN": [{"eV_higher": 0.24, "net_spin_moment_mu_B": 1, "new_bonds_angstrom": {"Si128–O212": 1.61, "Si141–H213": 1.47}, "broken_bonds_angstrom": {"Si101–Si128": 2.99, "Si141–O212": 3.47}}, {"eV_higher": 0.43, "net_spin_moment_mu_B": 1, "new_bonds_angstrom": {"Si101–H213": 1.5}, "broken_bonds_angstrom": {"Ge93–Si101": 3.22}}, {"eV_higher": 1.18, "net_spin_moment_mu_B": 1, "new_bonds_angstrom": {"O179–H213": 0.97}}]}}, {"charge": "−1", "formation_energy_eV": {"HSE06": 1.35, "HISS": 1.55, "r²SCAN": 1.09}, "in_HSE06": {"net_spin_moment_mu_B": 0, "atoms": [{"atom": "H213", "bonds_angstrom": {"Si101": 1.514}, "iao_charge": -0.17}], "new_bonds_angstrom": {"Si101–H213": 1.51}, "largest_move_of_a_host_atom_angstrom": {"within 5 Å": 0.66, "beyond": 0.24}, "included_correction_for_periodic_images_eV": 0.04, "near_atoms_angstrom": {"H213": [0.19, -0.18, 0.19], "Si101": [0.0, 1.3, 0.41], "Ge93": [-1.81, 0.37, -1.22], "O212": [1.26, 1.33, 1.58], "Ge87": [-0.47, -1.23, -2.5], "Si141": [1.73, 0.0, 2.36], "O151": [0.4, -0.77, 2.92], "Si96": [1.02, -2.63, -1.18], "O154": [2.51, -1.13, 1.5], "O201": [-0.84, -2.69, 1.41], "Si94": [0.93, 2.86, -1.1], "Si104": [2.85, -1.66, -0.02], "Si128": [-1.81, 2.43, 1.38], "Si123": [-0.63, -2.01, 2.86], "Ge100": [-3.67, -0.84, -0.18], "Ge86": [2.36, 1.56, -2.52], "H107": [-3.44, -1.21, 1.29]}}, "change of HSE06's formation energy in a cell of twice the area, eV": 0.06, "higher_forms_without_the_electronic_search": {"r²SCAN": [{"eV_higher": 0.36, "net_spin_moment_mu_B": 0, "new_bonds_angstrom": {"Si101–H213": 1.52}, "broken_bonds_angstrom": {"Ge93–Si101": 2.93}}, {"eV_higher": 0.44, "net_spin_moment_mu_B": 0, "new_bonds_angstrom": {"Ge102–H213": 1.54}, "broken_bonds_angstrom": {"Ge91–Ge102": 3.18}}, {"eV_higher": 0.53, "net_spin_moment_mu_B": 0, "new_bonds_angstrom": {"Si128–H213": 1.61}}, {"eV_higher": 0.57, "net_spin_moment_mu_B": 0, "new_bonds_angstrom": {"Si105–H213": 1.51}}, {"eV_higher": 0.79, "net_spin_moment_mu_B": 0, "new_bonds_angstrom": {"Si141–H213": 1.51}}, {"eV_higher": 1.07, "net_spin_moment_mu_B": 0, "new_bonds_angstrom": {"O212–H213": 0.97}, "broken_bonds_angstrom": {"Si101–O212": 2.74}}, {"eV_higher": 1.34, "net_spin_moment_mu_B": 0, "new_bonds_angstrom": {"Si119–H213": 1.54}}]}}], "agreement_of_the_functionals": {"formation_energies_of_one_sign": "3 of 3"}, "run_times": ["r²SCAN relaxation in our DFT code (212 atoms): 55 s on 16 vCPUs (AMD EPYC).", "search of the defect's forms with the learned potential PET-MAD, 2 runs (213 atoms): 285 to 344 s each on 16 vCPUs (Intel Xeon).", "r²SCAN single point with a search for lower states in our DFT code (212 atoms): 140 s on 16 vCPUs (AMD EPYC).", "r²SCAN rough single points on the proposed forms in our DFT code, 8 runs (213 atoms): 38 to 224 s each on 16 vCPUs (AMD EPYC 9755, Intel Xeon 6975P-C, Intel Xeon Platinum 8375C).", "r²SCAN relaxation in our DFT code, 31 runs (212 to 213 atoms): 12 to 40 s each on one H100.", "relaxations with a learned potential, and not DFT, 6 runs (213 atoms): 5 to 13 s each on one shared H100.", "r²SCAN single point with a search for lower states in our DFT code, 3 runs (213 atoms): 14 to 16 s each on one H100.", "HSE06 relaxation in our DFT code (212 atoms): 328 s on 16 vCPUs (AMD EPYC).", "HSE06 single point with a search for lower states in our DFT code (212 atoms): 38 s on one H200.", "HSE06 relaxation in our DFT code, 6 runs (213 to 425 atoms): 22 to 71 s each on one H100.", "HSE06 single point with a search for lower states in our DFT code, 7 runs (213 atoms): 37 to 53 s each on one H100.", "HISS single point with a search for lower states in our DFT code, 4 runs (212 to 213 atoms): 53 to 64 s each on one H100.", "TASK single point with a search for lower states in our DFT code, 3 runs (213 atoms): 15 to 29 s each on one H100.", "TASK single point with a search for lower states in our DFT code (212 atoms): 139 s on 16 vCPUs (AMD EPYC).", "HSE06 relaxation in our DFT code (424 atoms): 44 s on one H200."]}